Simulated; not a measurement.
{"formula": "MoO3", "space_group": "Pnma", "property": "a first look at the phonon spectrum and its stability", "method": {"name": "harmonic phonons in a learned potential, starting from the crystal as relaxed in r²SCAN+rVV10", "program": "the learned potential PET-OMat", "settings": {"potential": "PET-OMat"}, "run_in": "PET-OMat", "by_quantity": ["standard entropy: PET-OMat, harmonic, on a structure that the potential relaxed and DFT didn't, at 298 K", "heat capacity: PET-OMat, harmonic, at constant volume, on a structure that the potential relaxed and DFT didn't, at 298 K", "highest phonon at Γ without LO–TO splitting: PET-OMat, harmonic, on a structure that the potential relaxed and DFT didn't"], "in_general": "The potential, and not DFT, relaxes the crystal. Force constants come from moving each atom in a supercell. A potential has no electric fields or spins, so the LO–TO splitting is missing. In PET-MAD, 14 of 217 non-magnetic crystals known at room temperature have imaginary modes, and nine in ten of the stable ones' entropies lie within 8% of measured ones (CRC Handbook; Robie and Hemingway, 1995). The potential gives the forces, and no DFT is run. Our own scripts relax the crystal, and find the force constants and frequencies at the calculated wavevectors. phonopy interpolates, and the scripts sum over its modes.", "caveats": ["The potential has no electric fields, so a polar insulator's LO–TO splitting is missing, and the top of its spectrum may be too low. PET-OMat learned no dispersion forces, so the low modes that move whole layers, chains or molecules are unsure."]}, "notes": ["Dispersion: every mode's frequency in cm⁻¹ along three lines from Γ, in the reciprocal axes of the conventional cell, up to the wave that doubles the primitive cell. A point with * is interpolated."], "caution": "Some of these results are doubtful; see the notes after them.", "values": {"has_no_imaginary_phonon_by_a_learned_potential": true, "lowest_optical_phonon_at_Γ_(negative_if_imaginary)_by_a_learned_potential_in_cm⁻¹": 25, "highest_phonon_at_Γ_without_the_LO_shift_by_a_learned_potential_in_cm⁻¹": 989, "lowest_phonon_among_the_waves_that_double_the_cell_(negative_if_imaginary)_by_a_learned_potential_in_cm⁻¹": 17, "most_imaginary_phonon_(negative_or_0_if_there_is_none)_by_a_learned_potential_in_cm⁻¹": 0, "top_of_the_phonon_spectrum_by_a_learned_potential_in_cm⁻¹": 989, "mean_phonon_frequency_by_a_learned_potential_in_cm⁻¹": 387, "ratio_of_the_lowest_phonon_gap's_upper_edge_to_its_lower_(1_if_there_is_no_gap)_by_a_learned_potential": 1.08, "zero-point_energy_by_a_learned_potential_in_meV_per_atom": 72.0, "vibrational_entropy_at_298_K_by_a_learned_potential_in_J/(K·mol_of_atoms)": 19.8, "harmonic_heat_capacity_at_298_K_by_a_learned_potential_in_J/(K·mol_of_atoms)": 18.4}, "structure": {"cell": {"a": 13.766, "b": 3.677, "c": 3.907}, "sites": [["Mo", "4c", 0.105, 0.25, 0.0779], ["O", "4c", 0.0889, 0.25, 0.5205], ["O", "4c", 0.2256, 0.25, 0.0345], ["O", "4c", 0.4338, 0.25, 0.4999]], "relaxed_in": "r²SCAN+rVV10", "starting_structure": "a measured one from the Crystallography Open Database"}, "notes_on_the_results": {"notes": ["Harmonic phonons in the learned potential PET-OMat, which learned PBE, from moving each atom in a supercell at least 10 Å across. The potential itself relaxed the crystal, to 14.66 Å³ per atom (19% more than in r²SCAN+rVV10, with a 18% longer), and every value here is for that structure, which DFT didn't relax. The potential has no electric fields, so a polar insulator's LO–TO splitting is missing, and the top of its spectrum may be too low. PET-OMat learned no dispersion forces, so the low modes that move whole layers, chains or molecules are unsure. PET-OMat learned the oxides and fluorides of Mo with a Hubbard U.", "Structure as PET-OMat, and not DFT, relaxed it: {\"group\": \"Pnma\", \"cell\": {\"a\": 16.196, \"b\": 3.728, \"c\": 3.886}, \"sites\": [[\"Mo\", \"4c\", 0.0924, 0.25, 0.0582], [\"O\", \"4c\", 0.0783, 0.25, 0.5104], [\"O\", \"4c\", 0.1948, 0.25, 0.0261], [\"O\", \"4c\", 0.4405, 0.25, 0.4977]]} Neighbours: Mo has 6 O (5 at 1.66 to 2.14 and 1 at 2.47 Å) [MoO₆ octahedron, uneven bonds, angles 74 to 105°]. O1 has 2 Mo at 1.77 and 2.14 Å (166° apart). O2 has 1 Mo at 1.66 Å. O3 has 3 Mo (2 at 1.95 and 1 at 2.47 Å, the nearest two 145° apart). The shortest Mo–Mo distance is 3.56 Å.", "Stability: no mode is imaginary at the wavevectors that were calculated. Between them the interpolation dips to 42i cm⁻¹ in a few modes, which is probably its own error.", "At Γ the optical modes are at 25, 52, 65, 72, 75, 94, 106, 115, 140, 184, 205, 205, 221, 225, 235, 236, 246, 255, 272, 275, 290, 305, 308, 309, 309, 333, 334, 345, 346, 397, 420, 430, 433, 508, 508, 599, 599, 649, 651, 651, 654, 938, 966, 989 and 989 cm⁻¹. No mode elsewhere is higher.", "On the zone's boundary, where a wave doubles the cell, the lowest mode at each point is 17 cm⁻¹ at q = (1/2, 0, 0), 72 cm⁻¹ at q = (0, 0, 1/2), 72 cm⁻¹ at q = (1/2, 0, 1/2), 95 cm⁻¹ at q = (0, 1/2, 1/2), 97 cm⁻¹ at q = (0, 1/2, 0), 98 cm⁻¹ at q = (1/2, 1/2, 0) and 100 cm⁻¹ at q = (1/2, 1/2, 1/2). The softest has 67% of its kinetic energy on Mo and 33% on O, and moves the atoms mostly along c. Here q is in the reciprocal axes of the conventional cell.", "Branches, with each element's share of their kinetic energy: 36 from 0 to 438 cm⁻¹ (70% O, 30% Mo); 12 from 475 to 989 cm⁻¹ (90% O, 10% Mo). The gap between them is 37 cm⁻¹ wide, and the frequency of its upper edge is 1.08 times that of its lower edge.", "The mean frequency is 387 cm⁻¹. By element it is 265 for Mo and 428 for O. At 298 K the root-mean-square displacement along one axis, averaged over all directions, is 0.097 Å for Mo and 0.124 Å for O. No displacement here counts as a value, and each may be far off, since they rest on the longest waves, which the interpolation makes too soft.", "The zero-point energy is 72.0 meV per atom, and the vibrational free energy, with it, is 44 meV per atom at 298 K, −43 at 600 K and −212 at 1000 K. At 298 K the entropy is 19.8 and the heat capacity at constant volume 18.4 J/(K·mol of atoms), which is 74% of 3R. These leave out anharmonicity, thermal expansion and any part of the electrons or spins.", "Along (ζ, 0, 0), ζ = 0: 0 (×3), 25, 52, 65, 72, 75, 94, 106, 115, 140, 184, 205, 205, 221, 225, 235, 236, 246, 255, 272, 275, 290, 305, 308, 309, 309, 333, 334, 345, 346, 397, 420, 430, 433, 508, 508, 599 (×2), 649, 651, 651, 654, 938, 966, 989, 989; ζ = 1/4*: 9, 18, 20, 23, 47, 56, 73, 76, 97, 105, 120, 138, 186, 197, 212, 220, 225, 231, 239, 245, 257, 266, 280, 289, 306, 308 (×2), 309, 333, 334, 345, 346, 401, 416, 430, 433, 508, 508, 599 (×2), 650, 651, 651, 653, 942, 962, 989 (×2); ζ = 1/2: 17 (×2), 34 (×2), 39 (×2), 75 (×2), 101 (×2), 130 (×2), 191 (×2), 217 (×2), 228 (×2), 243 (×2), 261 (×2), 285 (×2), 307 (×2), 309 (×2), 334 (×2), 346 (×2), 409 (×2), 432 (×2), 508 (×2), 599 (×2), 650 (×2), 652 (×2), 952 (×2), 989 (×2).", "Along (0, ζ, 0), ζ = 0: as above; ζ = 1/4*: 61, 81, 82, 106, 129, 130, 133, 133, 152, 153, 156, 166, 232, 236, 240, 253, 256, 257, 258, 267, 289, 295, 322, 323, 334, 338, 353, 354, 357, 362, 363, 370, 373, 377, 419, 423, 656, 666, 667, 682, 689, 701, 711, 717, 939, 958, 974, 976; ζ = 1/2: 97 (×2), 99 (×2), 105 (×2), 111 (×2), 129 (×2), 142 (×2), 249 (×2), 260 (×2), 264 (×2), 267 (×2), 321 (×2), 326 (×2), 348 (×2), 350 (×2), 373 (×2), 382 (×2), 423 (×2), 423 (×2), 642 (×2), 642 (×2), 774 (×2), 776 (×2), 954 (×2), 955 (×2).", "Along (0, 0, ζ), ζ = 0: as above; ζ = 1/4*: 16, 34, 66, 68, 94, 96, 98, 108, 109, 127, 136, 141, 188, 197, 216, 222, 225, 226, 228, 232, 286, 295, 298, 307, 307, 312, 329, 330, 362, 363, 375, 378, 403, 408, 434, 434, 490, 494, 591, 594, 770, 774, 786, 794, 944, 965, 975, 980; ζ = 1/2: 72 (×2), 97 (×2), 100 (×2), 111 (×2), 119 (×2), 135 (×2), 238 (×2), 238 (×2), 250 (×2), 277 (×2), 295 (×2), 321 (×2), 331 (×2), 346 (×2), 392 (×2), 403 (×2), 422 (×2), 433 (×2), 475 (×2), 582 (×2), 866 (×2), 880 (×2), 955 (×2), 969 (×2)."], "on_the_method": {"caveats": ["Stability: no mode is imaginary at the wavevectors that were calculated. Between them the interpolation dips to 42i cm⁻¹ in a few modes, which is probably its own error."]}}, "run_times": {"this_calculation": ["The learned potential PET-OMat, relaxation, and finite-displacement phonons in a supercell (256 atoms, 96 displacements): 64 s on 4 vCPUs (AMD EPYC).", "phonopy, phonon spectrum and thermal properties from given force constants (16 atoms): 2 s on 4 vCPUs (AMD EPYC).", "phonopy, phonon dispersion from given force constants (16 atoms): 2 s on 4 vCPUs (AMD EPYC).", "Together these used 4.5 vCPU-minutes."]}}